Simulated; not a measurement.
{"formula": "SrSnF4", "space_group": "P4/nmm", "property": "Seebeck coefficient against doping and temperature", "of": {"carriers": "electrons"}, "method": {"name": "Boltzmann equation at a constant relaxation time, on r²SCAN's bands with spin–orbit coupling and without rVV10", "program": "The DFT code and BoltzTraP2 26.3.1", "known_error": "In our only tests with gaps over 1 eV in r²SCAN, on three oxides and TiCoSb, whose gaps reach 2.2 eV, it fell short of all 14 measured coefficients, typically by a third. Our checks add no k-points between the lines that a note describes, so a value can occasionally be off by several times what they show, above all where many bands cross near an edge, as in a supercell."}, "notes": ["Each mass is that of one parabolic band with as many electrons and the same conductivity or Seebeck coefficient.", "While one sign of carrier conducts, the coefficient depends on how the relaxation time changes with energy, and not on its length. The second set of values has scattering in proportion to the density of states, which in doped crystals missed measurements by more, nearly always falling short, and sometimes had the wrong sign.", "The highest power factor is sought among the dopings of 10¹⁷ to 10²¹ per cm³ that give the coefficient the carriers' own sign, and leave the Fermi level within 0.5 eV of the gap.", "Doping only moves the Fermi level in the static crystal's bands, which is crude at 10²¹ per cm³. Phonon drag and polarons are left out, and whether the crystal can be so doped or so heated isn't calculated.", "The remaining notes are on the crystal's structure and ground state.", "The gap of a halide in r²SCAN+rVV10 is typically 25 to 35% too narrow, by our tests."], "caution": "Some of these results are doubtful; see the notes after them.", "structure": {"origin_choice": 2, "cell": {"a": 4.232, "c": 10.268}, "sites": [["Sr", "2c", 0.25, 0.25, 0.1224], ["Sn", "2c", 0.25, 0.25, 0.628], ["F", "2a", 0.75, 0.25, 0], ["F", "2c", 0.25, 0.25, 0.8291], ["F", "4f", 0.75, 0.25, 0.303]], "relaxed_in": "r²SCAN+rVV10", "starting_structure": "a calculated one from the Materials Cloud three-dimensional crystals database, as copied in the data set Massive Atomic Diversity"}, "values": {"net_doping_per_cm3": [1e+18, 1e+19, 1e+20, 1e+21], "seebeck_coefficient_microvolt_per_K": {"300 K": [-576, -378, -182, -31], "600 K": [-638, -439, -241, -62], "900 K": [-673, -474, -276, -89]}, "seebeck_coefficient_with_scattering_by_density_of_states_microvolt_per_K": {"300 K": [-568, -370, -177, -28], "600 K": [-632, -433, -236, -54], "900 K": [-665, -466, -268, -74]}, "seebeck_coefficient_by_axis_microvolt_per_K": {"a": {"300 K": [-577, -379, -182, -31], "600 K": [-638, -439, -241, -62], "900 K": [-673, -475, -276, -89]}, "c": {"300 K": [null, null, null, null], "600 K": [null, null, null, null], "900 K": [null, null, null, null]}}, "conductivity_over_relaxation_time_1e18_per_ohm_m_s": {"300 K": [0.038, 0.38, 3.8, 37], "600 K": [0.038, 0.38, 3.8, 36], "900 K": [0.037, 0.37, 3.7, 35]}, "conductivity_over_relaxation_time_by_axis_1e18_per_ohm_m_s": {"a": {"300 K": [0.057, 0.57, 5.7, 55], "600 K": [0.057, 0.57, 5.7, 54], "900 K": [0.056, 0.56, 5.6, 53]}, "c": {"300 K": [null, null, null, null], "600 K": [null, null, null, null], "900 K": [null, null, null, null]}}, "fermi_level_above_the_conduction_band_bottom_eV": {"300 K": [-0.11, -0.05, 0.02, 0.23], "600 K": [-0.27, -0.15, -0.02, 0.23], "900 K": [-0.44, -0.26, -0.08, 0.22]}, "conductivity_mass_in_electron_masses": {"300 K": [0.74, 0.74, 0.74, 0.77], "600 K": [0.74, 0.75, 0.75, 0.78], "900 K": [0.76, 0.76, 0.76, 0.8]}, "seebeck_mass_in_electron_masses": {"300 K": [1.9, 1.9, 1.8, 1.0], "600 K": [1.5, 1.5, 1.5, 1.0], "900 K": [1.3, 1.3, 1.3, 1.0]}, "highest_power_factor_over_relaxation_time_1e10_W_per_m_K2_s": {"300 K": 13, "600 K": 25, "900 K": 37}, "doping_at_that_power_factor_per_cm3": {"300 K": 1e+20, "600 K": 2e+20, "900 K": 4e+20}, "seebeck_coefficient_at_that_power_factor_microvolt_per_K": {"300 K": -166, "600 K": -170, "900 K": -169}, "gap_of_these_bands_eV": 3.71}, "ground_state": {"method": "r²SCAN+rVV10", "program": "dft", "energy_above_hull_meV_per_atom": 15, "magnetic_order": "none"}, "notes_on_the_results": {"notes": ["The bands have a gap of 3.71 eV, against a gap of 3.72 eV without spin–orbit coupling.", "Within 0.3 eV of their bottom, the conduction bands have minima at M (one valley, shared by 2 bands). Valleys with a barrier of under 15 meV between them count as one. Where two bands cross, the interpolation can make the crossing look like a valley.", "The sums count the calculated bands' states within 1.2 eV of the band edges, with BoltzTraP2's limit on the Fermi function's argument (fd._FD_XMAX) set to 60. For the second set, our script finds the mean squared velocity at each energy in bins of 0.005 meV, on up to eight randomly shifted k-meshes.", "BoltzTraP2 interpolated the bands from 666 k-points that symmetry leaves distinct, and misses further points near the edges by about 1 meV. The crystal's lattice planes lie up to 10.3 Å apart, so each k-point near a band edge was put on a line of 16 across the zone, at right angles to those planes. As a check, the sums were repeated with lines of half as many, and with a Fourier series that is smoother from one line to the next, each time with other random shifts. That changes the given tables of Seebeck coefficients and conductivities by 5% or less, with a coefficient's size taken as at least 86 μV/K and at most 500. Any that it changes by over 5%, or doesn't give, is null, as is an axis's coefficient wherever its conductivity is. So is any mass or power factor that rests on one, or itself changes by over 10%, or whose best doping isn't settled.", "The values without an axis are for grains of all orientations side by side. It can conduct under 5% as well along c as it does at best, so the coefficient there is of little use.", "The remaining notes are on the crystal's structure and ground state.", "Learned potentials relaxed some other structures of this formula and put them higher, and DFT didn't calculate them, so one may still be lower."]}, "run_times": {"this_property": ["r²SCAN single point, 2 runs (12 atoms): 9 s (64 k-points) and 14 s (196 k-points) on 4 vCPUs (AMD EPYC).", "r²SCAN single point with band energies, 4 runs (12 atoms, 64 k-points): from 7 s (bands at 21 k-points) to 15 s (bands at 60 k-points) on 4 vCPUs (AMD EPYC), summing to 40 s.", "r²SCAN+SOC single point with band energies, 5 runs (12 atoms, 64 k-points): from 15 s (bands at 30 k-points) to 1.8 min (bands at 226 k-points) on 16 vCPUs, summing to 3.9 min.", "BoltzTraP2, band interpolation and Boltzmann transport, 3 runs (12 atoms, 4 bands): from 9 s (360 irreducible k-points) to 12 s (666 irreducible k-points) on 4 vCPUs (AMD EPYC), summing to 32 s.", "BoltzTraP2, band interpolation and search for valleys (12 atoms, 4 bands, 219 irreducible k-points): 3 s on 4 vCPUs (AMD EPYC).", "Together these used 69 vCPU-minutes."]}}